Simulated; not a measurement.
{"formula": "Hf3ZrPd2", "space_group": "P4mm", "property": "Bader charges", "method": {"name": "r²SCAN, with Bader's analysis of the density", "program": "our DFT code", "known_error": "In our tests on over 100 crystals, our DFT code's and VASP's mean charges of an element differed by 0.01 e in the median, and by about 0.3 e at most, in perchlorates, where our DFT code's match a calculation with all the electrons."}, "notes": ["Sites are numbered by element in the order of the structure's list, and are given only where an element's atoms differ by 0.05 e or more.", "A Bader charge is not an oxidation state: in a salt it's usually smaller, and in an alloy it also counts how the atoms share the space.", "Our own script averages the atoms' charges, and gives any maximum of the density on a bond between two like atoms of a non-metal or metalloid to those atoms.", "Electrons between the atoms, as in an electride, count as an atom's unless the density has a maximum there.", "The values leave out spin–orbit coupling."], "caution": "Some of these results are doubtful; see the notes after them.", "structure": {"cell": {"a": 3.284, "c": 10.824}, "sites": [["Hf", "1a", 0, 0, 0], ["Hf", "1a", 0, 0, 0.3128], ["Hf", "1b", 0.5, 0.5, 0.4955], ["Zr", "1b", 0.5, 0.5, 0.8135], ["Pd", "1a", 0, 0, 0.6491], ["Pd", "1b", 0.5, 0.5, 0.1547]], "relaxed_in": "r²SCAN", "starting_structure": "a calculated one from the Open Quantum Materials Database"}, "values": {"mean_charges_e": {"Hf": null, "Zr": null, "Pd": -1.51}, "charges_of_unlike_sites_e": {"Pd1": -1.48, "Pd2": -1.54}, "mean_basin_volumes_Å3": {"Hf": 17.4, "Zr": 17.0, "Pd": 22.6}, "electrons_outside_the_atoms_per_formula_unit": null}, "ground_state": {"method": "r²SCAN", "program": "our DFT code", "energy_above_hull_meV_per_atom": 0, "magnetic_order": "none"}, "notes_on_the_results": {"notes": ["The density has maxima away from the nuclei, whose 0.48 electrons per formula unit belong to no atom.", "Some are so faint that a small change of the density could remove them. Hf has +0.85 e with them and about +0.73 without and Zr has +0.95 e with them and about +0.84 without, so these charges are not settled."]}, "run_times": {"this_property": ["Our DFT code, r²SCAN single point with Bader charges (6 atoms, 726 k-points): 43 s on 4 vCPUs (AMD EPYC)."]}}